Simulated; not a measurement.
{"formula": "Nb2O2(Se2O5)(SeO3)2", "space_group": "Pc", "property": "doping limits", "method": {"name": "r²SCAN supercells of the charged native defects, at one k-point, corrected for their size, and set against HSE06's band edges", "program": "VASP 6.6.1, with our DFT code for the band edges and the permittivity, and pydefect 0.10.1 for the correction", "known_error": "Where two crystals' limits differed by 0.75 eV or more, the one with the lower value had reached the higher measured carrier density in 26 of 26 p-type pairs, mostly against three oxides, and 36 of 47 n-type ones, and in wide gaps the limits can be too hopeful by 0.7 eV or more."}, "notes": ["A limit is the Fermi level at which the first of these native defects costs nothing, and says nothing of whether a dopant dissolves or is shallow.", "Aligned by the mean electrostatic potential, HSE06's valence-band top lies 0.57 eV below r²SCAN's, and its conduction-band bottom 0.34 eV above r²SCAN's, whose gap is 2.80 eV with the supercell's settings. HSE06 can make a gap this wide too narrow, and both limits too hopeful. In our tests the limits were up to 0.7 eV too hopeful in main-group oxides and nitrides, and the gaps fell shortest in salts, while those of titanates and a tantalate were about right. The chemical potentials are bounded by the crystal's competing phases, calculated in our DFT code with r²SCAN at 0 K, and by O₂ at 1000 K and 1 bar, with free energies from CODATA and the NIST-JANAF tables. Any lower form of its own formula is ignored.", "The remaining notes are on the crystal's structure and ground state.", "The gap in r²SCAN is typically 20 to 30% too narrow, by our tests."], "values": {"host_band_gap_eV": 3.71, "p_type_limit_above_valence_band_eV": 1.46, "n_type_limit_below_conduction_band_eV": 0.91, "growth_for_these_limits": "the best for each doping"}, "structure": {"cell": {"a": 11.461, "b": 6.724, "c": 7.59, "beta": 108.95}, "sites": [["Nb", "2a", 0, 0.0043, 0], ["Nb", "2a", 0.3496, 0.4932, 0.8893], ["Se", "2a", 0.0126, 0.4442, 0.7393], ["Se", "2a", 0.336, 0.0567, 0.1524], ["Se", "2a", 0.6613, 0.4824, 0.4333], ["Se", "2a", 0.6739, 0.0709, 0.7794], ["O", "2a", 0.0034, 0.0781, 0.2282], ["O", "2a", 0.011, 0.2871, 0.5592], ["O", "2a", 0.168, 0.4784, 0.8323], ["O", "2a", 0.1828, 0.0144, 0.0538], ["O", "2a", 0.3327, 0.2156, 0.3279], ["O", "2a", 0.3552, 0.4212, 0.6647], ["O", "2a", 0.3595, 0.2133, 0.9899], ["O", "2a", 0.5305, 0.4727, 0.5034], ["O", "2a", 0.5879, 0.0995, 0.3288], ["O", "2a", 0.6775, 0.246, 0.964], ["O", "2a", 0.7669, 0.4157, 0.626], ["O", "2a", 0.8205, 0.0212, 0.3891], ["O", "2a", 0.9921, 0.287, 0.9028]], "relaxed_in": "r²SCAN", "starting_structure": "a calculated one from the Materials Project"}, "ground_state": {"method": "r²SCAN", "program": "our DFT code", "energy_above_hull_meV_per_atom": 0, "magnetic_order": "none"}, "notes_on_the_results": {"notes": ["The limits are from vacancies of Nb, Se and O; the vacancies of whole SeO₃ and Se₂O₅ ions; interstitial Nb, Se and O; the antisites O on Nb, O on Se, Nb on O, Nb on Se, Se on O and Se on Nb. Of the sites of Se and O, only three each were calculated. Net charges are in brackets, with any spin. With its electrons paired, each is taken at its usual charges, or, if it has none, at growing charges of both signs, up to one that is too great for it, and beyond 4 only as far as its ions' full charges lead. Unpaired electrons are tried where one of those states has a level for them. A listed state needn't be the defect's stable one anywhere in the gap, and at a high charge may include carriers that the host traps beside it. No molecular ion was calculated as an interstitial. The supercell has 76 atoms, and its images lie 10.1 Å apart. There, at one mean-value k-point, away from Γ, VASP relaxed 161 defect structures with PBEsol, and then, with r²SCAN, each defect's best at each charge that it held. A relaxation stops, often at its first step in the second functional, once it is predicted to gain under 4 meV more in the first or 8 meV in the second, and that gain is counted. One that runs out of steps may have up to 50 meV left. The size correction (after Kumagai and Oba) uses a static permittivity of 12.0 to 19.3 by axis.", "p-type limit: 1.46 eV, counted from the valence-band top into the gap. With the Fermi level there, the O vacancy (2+) costs nothing. This is in the growth that favours p-type doping most, with chemical potentials, counted from the elements at 0 K, of −7.39 eV for Nb, 0.00 eV for Se and −1.10 eV for O, in equilibrium with O₂ gas at 1000 K and 1 bar and elemental Se.", "In that growth, with the Fermi level at the valence-band top, the formation energies, in the order in which the donors would pin it, are −2.92 eV for the O vacancy (2+), −7.31 eV for Se on O (6+), −5.78 eV for interstitial Nb (5+), −4.80 eV for Se on O (5+, spin 1/2), −3.68 eV for Se on O (4+), −5.76 eV for Nb on O (7+), −3.10 eV for interstitial Se (4+), −2.21 eV for Se on O (3+, spin 1/2), −0.66 eV for Nb on Se (+), −1.21 eV for the Se₂O₅ vacancy (2+), −1.15 eV for Se on O (2+), −3.17 eV for Nb on O (6+, spin 1/2), −2.42 eV for Nb on O (5+), −1.24 eV for Nb on O (4+, spin 1/2), −0.45 eV for the SeO₃ vacancy (2+), −0.45 eV for Nb on O (3+), 0.66 eV for Se on Nb (+), 2.96 eV for O on Se (3+, spin 1/2), 3.20 eV for Nb on O (2+, spin 1/2), 4.08 eV for O on Se (2+), 2.65 eV for the SeO₃ vacancy (+, spin 1/2), 4.81 eV for O on Se (+, spin 1/2), 5.25 eV for Nb on O (+) and 7.25 eV for O on Nb (+). For interstitial Se (6+), O on Nb (3+), O on Se (4+) and a lower form of Nb on O (5+) there is only a rough estimate from PBEsol, by which each would pin the Fermi level later. Around the O vacancy (2+), its nearest Se (at first 1.63 Å away) moves about 0.6 Å outwards.", "n-type limit: 0.91 eV, counted from the conduction-band bottom into the gap. With the Fermi level there, Se on Nb (−) costs nothing. This is in the growth that favours n-type doping most, with chemical potentials, counted from the elements at 0 K, of −7.34 eV for Nb, 0.00 eV for Se and −1.11 eV for O, in equilibrium with elemental Se and solid Nb₂O₅ from the Materials Project.", "In that growth, with the Fermi level at the conduction-band bottom, the formation energies, in the order in which the acceptors would pin it, are −0.91 eV for Se on Nb (−), −3.46 eV for the Se vacancy (4−), −3.30 eV for the Nb vacancy (5−), −1.30 eV for interstitial O (2−), −1.26 eV for the Se vacancy (3−, spin 1/2), −1.08 eV for O on Se (4−), −0.83 eV for O on Nb (5−), −0.59 eV for the Nb vacancy (4−, spin 1/2), 0.04 eV for O on Nb (4−, spin 1/2), 0.52 eV for O on Se (3−, spin 1/2), 1.37 eV for O on Nb (3−), 1.30 eV for Se on O (2−), 0.86 eV for interstitial O (−, spin 1/2), 2.17 eV for O on Se (2−), 3.09 eV for O on Nb (2−, spin 1/2), 2.01 eV for Se on O (−, spin 1/2), 5.29 eV for Nb on O (2−, spin 1/2), 3.60 eV for O on Se (−, spin 1/2) and 5.74 eV for O on Nb (−, spin 1). For Nb on O (−) and Nb on O (3−) there is only a rough estimate from PBEsol, by which each would pin the Fermi level later. Se on Nb (−) has 4 O at 1.67 to 2.17 Å, where Nb had 6 O at 1.79 to 2.15 Å (of which 2 O are now 2.27 to 2.39 Å away).", "O on Nb (7−), O on Nb (6−), O on Se (6−), O on Se (5−), Se on O (4−) and Se on O (3−) are left out, since each doesn't hold that charge here, and gives electrons to the conduction band or to distant atoms. Whether a defect holds a charge was tested only in PBEsol or r²SCAN, so a state that is left out might be held with the Fermi level between r²SCAN's band edge and HSE06's. A hole or an electron in a wide orbital that is made of a band's own states is taken to move with that band's edge from r²SCAN to HSE06. The formation energies above include that change, which is 0.34 eV for the SeO₃ vacancy (+, spin 1/2), 0.57 eV for the Nb vacancy (4−, spin 1/2) and 0.34 eV for Se on O (−, spin 1/2)."]}, "run_times": {"this_property": ["Our DFT code, r²SCAN single point (38 atoms, 18 k-points): 18 s on 4 vCPUs (AMD EPYC).", "Our DFT code, HSE06 single point with band energies (38 atoms, 18 k-points, bands at 1 k-point): 8.9 min on 16 vCPUs (Intel Xeon).", "Our DFT code, r²SCAN single point with band energies (38 atoms, 36 k-points, bands at 4 k-points): 10 s on 16 vCPUs (AMD EPYC).", "Our DFT code, r²SCAN DFPT Γ-point phonons, permittivity and Born charges with their ground state (38 atoms, 24 k-points, further k-points of its own for the field's response): 11 s on one H100 GPU.", "pydefect, finite-size charge corrections, 207 runs: 1 to 5 s each on 4 vCPUs, summing to 8.3 min.", "Its runs, timed or not, include those on the perfect crystal, and any on an element, but not those behind its hull of competing phases."]}}